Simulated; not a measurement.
{"series": "the dangling bonds of one stack, in a stack of HfO₂/SiO₂ on Si(001)", "what_changes": "its site", "about": "These values are gathered from the members' own records, and the series may have further members that aren't given here. A pair of members is compared in the methods that have both. The methods disagree on it if two put it in opposite orders, each by more than any stated margin, and it's otherwise too close to tell if one is within that margin. Signs are counted likewise. A percentage is null where the mean size is within the margin. Agreement between methods doesn't show that they're right.", "quantities": [{"quantity": "the level +1/0, in eV over the valence edge of Si", "methods_and_checks": ["Plane-wave PAW DFT, with waves that fade out about a cutoff of 510 eV and end at 561, the one k-point (¼, ¼, ¼) and 0.01 eV of Gaussian smearing. The meta-GGA r²SCAN and the screened hybrid HSE06 each relaxed all the atoms, at a fixed lattice. Each cell is a periodic stack of 200 to 350 atoms or so, and a charge's images are corrected for in a model of layered dielectrics. Each charge has the lowest form that a search found near that site with the charge kept at the defect. Where a level lies outside the stack's gap, one of its charges is only metastable, and may lie several eV over a form that gives its carrier to the bands. A layer's band edges are calculated apart, in the same functional on a k-mesh, and lined up by the potential at its inner atoms. They are the bulk material's, and lack a thin layer's confinement, though a monolayer's are those of the lone sheet. A crystal's have r²SCAN's shift from spin–orbit coupling, which nothing else has, and a glass's lie in the tails of its bands. Against 10 measured levels of dangling bonds at Si and SiC under SiO₂, HSE06 was 0.58 eV off on average (28% of the gap). That failed our check, as it did no better between like cases than predicting no change. On Si its +1/0 levels were on average 0.31 eV too low (28%), and its 0/−1 levels 0.13 eV too high (12%). On SiC those of a C adatom over a second-layer C, which may not be the measured centre, were 2.01 eV too high (62%). Against 46 measured levels of main-group defects in bulk crystals, placed in the middle of such stacks' channels, HSE06 gave a value for 43, and was 0.13 eV off on average (7% of the gap). That missed our marks, but beat predicting no change between like cases. Against 24 measured levels of transition metals placed likewise, HSE06 was 0.18 eV off on average (13% of the gap). That passed our check. Against 9 measured levels in insulators, which are less surely assigned, HSE06 gave a value for 7, and was 0.54 eV off on average (8% of the insulator's calculated gap), mostly too low. That missed our marks, but beat predicting no change between like cases. Against 36 measured valence offsets at insulators, HSE06 was 0.73 eV off on average (36% of their size), mostly too low. That missed our marks, but beat predicting no change between like cases. HSE06's isotropic hyperfine couplings were a median of 22% from 9 measured ones. That missed our marks, but beat predicting no change between like cases."], "members": [{"member": "a dangling bond on Si, backed by three Si, 0.6 Å into the Si from interface 1, the upper (001) face of Si under SiO₂ (at H104)", "HSE06": -0.01, "HISS": 0.06, "TASK": -0.33, "r²SCAN": -0.15}, {"member": "a dangling bond on Si, backed by three Si, 0.7 Å into the Si from interface 4, the lower (001) face of Si under SiO₂ (at H116)", "note": "In r²SCAN the search found a lower electronic state for charge +1, whose energy is given without a relaxation of its own.", "HSE06": -0.08, "HISS": 0.0, "TASK": -0.31, "r²SCAN": -0.21}, {"member": "a dangling bond on Si, backed by two Si and one O, 0.5 Å into the Si from interface 4, the lower (001) face of Si under SiO₂ (at H114)", "HSE06": 0.24, "HISS": 0.35, "TASK": -0.19, "r²SCAN": -0.03}, {"member": "a dangling bond on Si, backed by two Si and one O, 0.6 Å into the Si from interface 1, the upper (001) face of Si under SiO₂ (at H102)", "HSE06": 0.4, "HISS": 0.5, "TASK": 0.17, "r²SCAN": 0.11}], "agreement": {"margin": 0.05, "HISS against HSE06": {"on_each_member's_sign": {"agree": 2, "disagree": 0, "too_close_to_tell": 2}, "on_each_pair's_order": {"agree": 6, "disagree": 0}, "mean_difference": 0.09, "mean_absolute_difference_as_percent_of_the_mean_size": 49.3, "mean_absolute_difference_in_changes_between_members_as_percent_of_their_mean_size": 8.3}, "TASK against HSE06": {"on_each_member's_sign": {"agree": 2, "disagree": 1, "too_close_to_tell": 1}, "on_each_pair's_order": {"agree": 5, "disagree": 0, "too_close_to_tell": 1}, "mean_difference": -0.302, "mean_absolute_difference_as_percent_of_the_mean_size": 165.8, "mean_absolute_difference_in_changes_between_members_as_percent_of_their_mean_size": 40.8}, "r²SCAN against HSE06": {"on_each_member's_sign": {"agree": 2, "disagree": 0, "too_close_to_tell": 2}, "on_each_pair's_order": {"agree": 6, "disagree": 0}, "mean_difference": -0.208, "mean_absolute_difference_as_percent_of_the_mean_size": 113.7, "mean_absolute_difference_in_changes_between_members_as_percent_of_their_mean_size": 36.1}}}, {"quantity": "the level 0/−1, in eV over the valence edge of Si", "methods_and_checks": ["Plane-wave PAW DFT, with waves that fade out about a cutoff of 510 eV and end at 561, the one k-point (¼, ¼, ¼) and 0.01 eV of Gaussian smearing. The meta-GGA r²SCAN and the screened hybrid HSE06 each relaxed all the atoms, at a fixed lattice. Each cell is a periodic stack of 200 to 350 atoms or so, and a charge's images are corrected for in a model of layered dielectrics. Each charge has the lowest form that a search found near that site with the charge kept at the defect. Where a level lies outside the stack's gap, one of its charges is only metastable, and may lie several eV over a form that gives its carrier to the bands. A layer's band edges are calculated apart, in the same functional on a k-mesh, and lined up by the potential at its inner atoms. They are the bulk material's, and lack a thin layer's confinement, though a monolayer's are those of the lone sheet. A crystal's have r²SCAN's shift from spin–orbit coupling, which nothing else has, and a glass's lie in the tails of its bands. Against 10 measured levels of dangling bonds at Si and SiC under SiO₂, HSE06 was 0.58 eV off on average (28% of the gap). That failed our check, as it did no better between like cases than predicting no change. On Si its +1/0 levels were on average 0.31 eV too low (28%), and its 0/−1 levels 0.13 eV too high (12%). On SiC those of a C adatom over a second-layer C, which may not be the measured centre, were 2.01 eV too high (62%). Against 46 measured levels of main-group defects in bulk crystals, placed in the middle of such stacks' channels, HSE06 gave a value for 43, and was 0.13 eV off on average (7% of the gap). That missed our marks, but beat predicting no change between like cases. Against 24 measured levels of transition metals placed likewise, HSE06 was 0.18 eV off on average (13% of the gap). That passed our check. Against 9 measured levels in insulators, which are less surely assigned, HSE06 gave a value for 7, and was 0.54 eV off on average (8% of the insulator's calculated gap), mostly too low. That missed our marks, but beat predicting no change between like cases. Against 36 measured valence offsets at insulators, HSE06 was 0.73 eV off on average (36% of their size), mostly too low. That missed our marks, but beat predicting no change between like cases. HSE06's isotropic hyperfine couplings were a median of 22% from 9 measured ones. That missed our marks, but beat predicting no change between like cases."], "members": [{"member": "a dangling bond on Si, backed by three Si, 0.6 Å into the Si from interface 1, the upper (001) face of Si under SiO₂ (at H104)", "HSE06": 0.82, "HISS": 1.16, "TASK": 0.51, "r²SCAN": 0.57}, {"member": "a dangling bond on Si, backed by three Si, 0.7 Å into the Si from interface 4, the lower (001) face of Si under SiO₂ (at H116)", "note": "In r²SCAN the search found a lower electronic state for charge +1, whose energy is given without a relaxation of its own.", "HSE06": 0.78, "HISS": 1.11, "TASK": 0.64, "r²SCAN": 0.53}, {"member": "a dangling bond on Si, backed by two Si and one O, 0.5 Å into the Si from interface 4, the lower (001) face of Si under SiO₂ (at H114)", "HSE06": 1.09, "HISS": 1.45, "TASK": 0.81, "r²SCAN": 0.84}, {"member": "a dangling bond on Si, backed by two Si and one O, 0.6 Å into the Si from interface 1, the upper (001) face of Si under SiO₂ (at H102)", "HSE06": 1.35, "HISS": 1.69, "TASK": 1.27, "r²SCAN": 1.07}], "agreement": {"margin": 0.05, "HISS against HSE06": {"on_each_member's_sign": {"agree": 4, "disagree": 0}, "on_each_pair's_order": {"agree": 5, "disagree": 0, "too_close_to_tell": 1}, "mean_difference": 0.342, "mean_absolute_difference_as_percent_of_the_mean_size": 33.9, "mean_absolute_difference_in_changes_between_members_as_percent_of_their_mean_size": 4.5}, "TASK against HSE06": {"on_each_member's_sign": {"agree": 4, "disagree": 0}, "on_each_pair's_order": {"agree": 5, "disagree": 0, "too_close_to_tell": 1}, "mean_difference": -0.203, "mean_absolute_difference_as_percent_of_the_mean_size": 20.0, "mean_absolute_difference_in_changes_between_members_as_percent_of_their_mean_size": 41.9}, "r²SCAN against HSE06": {"on_each_member's_sign": {"agree": 4, "disagree": 0}, "on_each_pair's_order": {"agree": 5, "disagree": 0, "too_close_to_tell": 1}, "mean_difference": -0.258, "mean_absolute_difference_as_percent_of_the_mean_size": 25.5, "mean_absolute_difference_in_changes_between_members_as_percent_of_their_mean_size": 4.5}}}, {"quantity": "the formation energy of charge +1, in eV, from the site with its H, with atoms exchanged with their elements and the Fermi level at the valence edge of Si", "methods_and_checks": ["Plane-wave PAW DFT, with waves that fade out about a cutoff of 510 eV and end at 561, the one k-point (¼, ¼, ¼) and 0.01 eV of Gaussian smearing. The meta-GGA r²SCAN and the screened hybrid HSE06 each relaxed all the atoms, at a fixed lattice. Each cell is a periodic stack of 200 to 350 atoms or so, and a charge's images are corrected for in a model of layered dielectrics. Each charge has the lowest form that a search found near that site with the charge kept at the defect. Where a level lies outside the stack's gap, one of its charges is only metastable, and may lie several eV over a form that gives its carrier to the bands. A layer's band edges are calculated apart, in the same functional on a k-mesh, and lined up by the potential at its inner atoms. They are the bulk material's, and lack a thin layer's confinement, though a monolayer's are those of the lone sheet. A crystal's have r²SCAN's shift from spin–orbit coupling, which nothing else has, and a glass's lie in the tails of its bands. Against 10 measured levels of dangling bonds at Si and SiC under SiO₂, HSE06 was 0.58 eV off on average (28% of the gap). That failed our check, as it did no better between like cases than predicting no change. On Si its +1/0 levels were on average 0.31 eV too low (28%), and its 0/−1 levels 0.13 eV too high (12%). On SiC those of a C adatom over a second-layer C, which may not be the measured centre, were 2.01 eV too high (62%). Against 46 measured levels of main-group defects in bulk crystals, placed in the middle of such stacks' channels, HSE06 gave a value for 43, and was 0.13 eV off on average (7% of the gap). That missed our marks, but beat predicting no change between like cases. Against 24 measured levels of transition metals placed likewise, HSE06 was 0.18 eV off on average (13% of the gap). That passed our check. Against 9 measured levels in insulators, which are less surely assigned, HSE06 gave a value for 7, and was 0.54 eV off on average (8% of the insulator's calculated gap), mostly too low. That missed our marks, but beat predicting no change between like cases. Against 36 measured valence offsets at insulators, HSE06 was 0.73 eV off on average (36% of their size), mostly too low. That missed our marks, but beat predicting no change between like cases. HSE06's isotropic hyperfine couplings were a median of 22% from 9 measured ones. That missed our marks, but beat predicting no change between like cases."], "members": [{"member": "a dangling bond on Si, backed by three Si, 0.6 Å into the Si from interface 1, the upper (001) face of Si under SiO₂ (at H104)", "HSE06": 1.2, "HISS": 1.18, "r²SCAN": 1.27}, {"member": "a dangling bond on Si, backed by three Si, 0.7 Å into the Si from interface 4, the lower (001) face of Si under SiO₂ (at H116)", "note": "In r²SCAN the search found a lower electronic state for charge +1, whose energy is given without a relaxation of its own.", "HSE06": 1.11, "HISS": 1.11, "r²SCAN": 1.2}, {"member": "a dangling bond on Si, backed by two Si and one O, 0.5 Å into the Si from interface 4, the lower (001) face of Si under SiO₂ (at H114)", "HSE06": 1.13, "HISS": 1.09, "r²SCAN": 1.35}, {"member": "a dangling bond on Si, backed by two Si and one O, 0.6 Å into the Si from interface 1, the upper (001) face of Si under SiO₂ (at H102)", "HSE06": 0.85, "HISS": 0.83, "r²SCAN": 1.1}], "agreement": {"margin": 0.05, "all methods": {"on_each_member's_sign": {"agree": 4, "disagree": 0}, "on_each_pair's_order": {"agree": 4, "disagree": 1, "too_close_to_tell": 1}}, "HISS against HSE06": {"on_each_member's_sign": {"agree": 4, "disagree": 0}, "on_each_pair's_order": {"agree": 5, "disagree": 0, "too_close_to_tell": 1}, "mean_difference": -0.02, "mean_absolute_difference_as_percent_of_the_mean_size": 1.9, "mean_absolute_difference_in_changes_between_members_as_percent_of_their_mean_size": 11.2}, "r²SCAN against HSE06": {"on_each_member's_sign": {"agree": 4, "disagree": 0}, "on_each_pair's_order": {"agree": 4, "disagree": 1, "too_close_to_tell": 1}, "mean_difference": 0.158, "mean_absolute_difference_as_percent_of_the_mean_size": 14.7, "mean_absolute_difference_in_changes_between_members_as_percent_of_their_mean_size": 62.6}}}, {"quantity": "the formation energy of charge 0, in eV, from the site with its H, with atoms exchanged with their elements", "methods_and_checks": ["Plane-wave PAW DFT, with waves that fade out about a cutoff of 510 eV and end at 561, the one k-point (¼, ¼, ¼) and 0.01 eV of Gaussian smearing. The meta-GGA r²SCAN and the screened hybrid HSE06 each relaxed all the atoms, at a fixed lattice. Each cell is a periodic stack of 200 to 350 atoms or so, and a charge's images are corrected for in a model of layered dielectrics. Each charge has the lowest form that a search found near that site with the charge kept at the defect. Where a level lies outside the stack's gap, one of its charges is only metastable, and may lie several eV over a form that gives its carrier to the bands. A layer's band edges are calculated apart, in the same functional on a k-mesh, and lined up by the potential at its inner atoms. They are the bulk material's, and lack a thin layer's confinement, though a monolayer's are those of the lone sheet. A crystal's have r²SCAN's shift from spin–orbit coupling, which nothing else has, and a glass's lie in the tails of its bands. Against 10 measured levels of dangling bonds at Si and SiC under SiO₂, HSE06 was 0.58 eV off on average (28% of the gap). That failed our check, as it did no better between like cases than predicting no change. On Si its +1/0 levels were on average 0.31 eV too low (28%), and its 0/−1 levels 0.13 eV too high (12%). On SiC those of a C adatom over a second-layer C, which may not be the measured centre, were 2.01 eV too high (62%). Against 46 measured levels of main-group defects in bulk crystals, placed in the middle of such stacks' channels, HSE06 gave a value for 43, and was 0.13 eV off on average (7% of the gap). That missed our marks, but beat predicting no change between like cases. Against 24 measured levels of transition metals placed likewise, HSE06 was 0.18 eV off on average (13% of the gap). That passed our check. Against 9 measured levels in insulators, which are less surely assigned, HSE06 gave a value for 7, and was 0.54 eV off on average (8% of the insulator's calculated gap), mostly too low. That missed our marks, but beat predicting no change between like cases. Against 36 measured valence offsets at insulators, HSE06 was 0.73 eV off on average (36% of their size), mostly too low. That missed our marks, but beat predicting no change between like cases. HSE06's isotropic hyperfine couplings were a median of 22% from 9 measured ones. That missed our marks, but beat predicting no change between like cases."], "members": [{"member": "a dangling bond on Si, backed by three Si, 0.6 Å into the Si from interface 1, the upper (001) face of Si under SiO₂ (at H104)", "HSE06": 1.19, "HISS": 1.24, "r²SCAN": 1.12}, {"member": "a dangling bond on Si, backed by three Si, 0.7 Å into the Si from interface 4, the lower (001) face of Si under SiO₂ (at H116)", "note": "In r²SCAN the search found a lower electronic state for charge +1, whose energy is given without a relaxation of its own.", "HSE06": 1.03, "HISS": 1.11, "r²SCAN": 0.99}, {"member": "a dangling bond on Si, backed by two Si and one O, 0.5 Å into the Si from interface 4, the lower (001) face of Si under SiO₂ (at H114)", "HSE06": 1.37, "HISS": 1.44, "r²SCAN": 1.32}, {"member": "a dangling bond on Si, backed by two Si and one O, 0.6 Å into the Si from interface 1, the upper (001) face of Si under SiO₂ (at H102)", "HSE06": 1.26, "HISS": 1.34, "r²SCAN": 1.22}], "agreement": {"margin": 0.05, "all methods": {"on_each_member's_sign": {"agree": 4, "disagree": 0}, "on_each_pair's_order": {"agree": 6, "disagree": 0}}, "HISS against HSE06": {"on_each_member's_sign": {"agree": 4, "disagree": 0}, "on_each_pair's_order": {"agree": 6, "disagree": 0}, "mean_difference": 0.07, "mean_absolute_difference_as_percent_of_the_mean_size": 5.8, "mean_absolute_difference_in_changes_between_members_as_percent_of_their_mean_size": 9.2}, "r²SCAN against HSE06": {"on_each_member's_sign": {"agree": 4, "disagree": 0}, "on_each_pair's_order": {"agree": 6, "disagree": 0}, "mean_difference": -0.05, "mean_absolute_difference_as_percent_of_the_mean_size": 4.1, "mean_absolute_difference_in_changes_between_members_as_percent_of_their_mean_size": 9.2}}}, {"quantity": "the formation energy of charge −1, in eV, from the site with its H, with atoms exchanged with their elements and the Fermi level at the valence edge of Si", "methods_and_checks": ["Plane-wave PAW DFT, with waves that fade out about a cutoff of 510 eV and end at 561, the one k-point (¼, ¼, ¼) and 0.01 eV of Gaussian smearing. The meta-GGA r²SCAN and the screened hybrid HSE06 each relaxed all the atoms, at a fixed lattice. Each cell is a periodic stack of 200 to 350 atoms or so, and a charge's images are corrected for in a model of layered dielectrics. Each charge has the lowest form that a search found near that site with the charge kept at the defect. Where a level lies outside the stack's gap, one of its charges is only metastable, and may lie several eV over a form that gives its carrier to the bands. A layer's band edges are calculated apart, in the same functional on a k-mesh, and lined up by the potential at its inner atoms. They are the bulk material's, and lack a thin layer's confinement, though a monolayer's are those of the lone sheet. A crystal's have r²SCAN's shift from spin–orbit coupling, which nothing else has, and a glass's lie in the tails of its bands. Against 10 measured levels of dangling bonds at Si and SiC under SiO₂, HSE06 was 0.58 eV off on average (28% of the gap). That failed our check, as it did no better between like cases than predicting no change. On Si its +1/0 levels were on average 0.31 eV too low (28%), and its 0/−1 levels 0.13 eV too high (12%). On SiC those of a C adatom over a second-layer C, which may not be the measured centre, were 2.01 eV too high (62%). Against 46 measured levels of main-group defects in bulk crystals, placed in the middle of such stacks' channels, HSE06 gave a value for 43, and was 0.13 eV off on average (7% of the gap). That missed our marks, but beat predicting no change between like cases. Against 24 measured levels of transition metals placed likewise, HSE06 was 0.18 eV off on average (13% of the gap). That passed our check. Against 9 measured levels in insulators, which are less surely assigned, HSE06 gave a value for 7, and was 0.54 eV off on average (8% of the insulator's calculated gap), mostly too low. That missed our marks, but beat predicting no change between like cases. Against 36 measured valence offsets at insulators, HSE06 was 0.73 eV off on average (36% of their size), mostly too low. That missed our marks, but beat predicting no change between like cases. HSE06's isotropic hyperfine couplings were a median of 22% from 9 measured ones. That missed our marks, but beat predicting no change between like cases."], "members": [{"member": "a dangling bond on Si, backed by three Si, 0.6 Å into the Si from interface 1, the upper (001) face of Si under SiO₂ (at H104)", "HSE06": 2.0, "HISS": 2.4, "r²SCAN": 1.69}, {"member": "a dangling bond on Si, backed by three Si, 0.7 Å into the Si from interface 4, the lower (001) face of Si under SiO₂ (at H116)", "note": "In r²SCAN the search found a lower electronic state for charge +1, whose energy is given without a relaxation of its own.", "HSE06": 1.81, "HISS": 2.22, "r²SCAN": 1.52}, {"member": "a dangling bond on Si, backed by two Si and one O, 0.5 Å into the Si from interface 4, the lower (001) face of Si under SiO₂ (at H114)", "HSE06": 2.47, "HISS": 2.89, "r²SCAN": 2.16}, {"member": "a dangling bond on Si, backed by two Si and one O, 0.6 Å into the Si from interface 1, the upper (001) face of Si under SiO₂ (at H102)", "HSE06": 2.61, "HISS": 3.02, "r²SCAN": 2.29}], "agreement": {"margin": 0.05, "all methods": {"on_each_member's_sign": {"agree": 4, "disagree": 0}, "on_each_pair's_order": {"agree": 6, "disagree": 0}}, "HISS against HSE06": {"on_each_member's_sign": {"agree": 4, "disagree": 0}, "on_each_pair's_order": {"agree": 6, "disagree": 0}, "mean_difference": 0.41, "mean_absolute_difference_as_percent_of_the_mean_size": 18.4, "mean_absolute_difference_in_changes_between_members_as_percent_of_their_mean_size": 2.1}, "r²SCAN against HSE06": {"on_each_member's_sign": {"agree": 4, "disagree": 0}, "on_each_pair's_order": {"agree": 6, "disagree": 0}, "mean_difference": -0.307, "mean_absolute_difference_as_percent_of_the_mean_size": 13.8, "mean_absolute_difference_in_changes_between_members_as_percent_of_their_mean_size": 3.1}}}]}